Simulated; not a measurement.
{"capacitor": "A film of wurtzite AlN (0001), 10 cation planes thick, at the polar bulk's lattice, between Pt(111) electrodes", "model": "It's a periodic stack at 0 K, which starts as one domain with abrupt, coherent interfaces, though the search may move their outermost anions. One slab of the electrode joins the film's top to the next image's bottom, which shorts the capacitor. The cell's area is 25.0 Å², each plane has 3 of the film's cations, and the electrodes are strained onto it. Unless a change is named, the film starts stoichiometric, in whole bilayers. Polarisation is counted from the flat, layered form's, so it points to the metal-polar face.", "method": "Plane-wave PAW DFT in VASP 6.6.1 at 520 eV, with 6 irreducible k-points, Gaussian smearing of 0.15 eV and no spin. For each face the learned potential PET-MAD proposed structures, from a basin-hopping search of the registry and the outermost atoms' places, at one orientation of the electrode. Where it found several low ones, they were ranked by three DFT steps each, in a film of 6 cation planes whose middle was held as in the bulk. The whole stack's atoms and its third cell vector were then relaxed in r²SCAN+rVV10, with PET-MAD proposing the steps. Every other method is a single point on that structure. A barrier is the distance from the Fermi level to the film's band edge, extrapolated to its outermost cations along the straight line of the electrostatic potential at its middle's atoms, whose slope is the field. In a polar (001) fluorite that line is fitted with a tail from each face, which falls to 31% a plane, so its field is the one that the middle would have without the faces' distortions. r²SCAN+rVV10's edges are those of a crystal that repeats the film's middle, on a Γ-centred mesh and without spin–orbit coupling. Each other method's edges are those, moved by its difference from r²SCAN+rVV10 in the bulk. r²SCAN+rVV10, PBEsol, LDA and RPBE, whose gaps are too small, are each self-consistent in the whole stack, as is TASK, whose gap is wider. The values with HSE06's edges keep r²SCAN+rVV10's potential and Fermi level in the stack. The polarisation is the Berry phase of the crystal that repeats the middle, and the displacement field adds the electrons' response to the film's field, by PBEsol's optical permittivity. A layer's offset is null where it lacks a fifth or more of the bulk's anions. A contact is a pair within 1.2 times the sum of its covalent radii, and isn't a bond where anions lie between two metals.", "known_errors": "These ideal interfaces miss our marks against measured ones, which are rough, oxidised and full of defects. Our 52 barriers with HSE06's edges are a mean of 0.6 eV (28%) off, counting three that we couldn't calculate as wholly wrong, and their changes between electrodes 0.47 eV (94%), with 71% of signs right. In GaN the Fermi level always came out too near the valence band, by up to 1.2 eV. In our own tests, HSE06 in the whole stack differed from its edges alone by a mean of 0.15 eV, and by up to 0.7 (25%). An electrode twice as thick moved two stacks' barriers by up to 0.07 eV (3%), and Quantum ESPRESSO matched VASP's PBEsol barriers to a mean of 0.01 eV (under 1%). The barriers' changes on switching also miss our mark. Eight are a mean of 0.7 eV (130%) from measured ones, which is worse than guessing no change. SrRuO₃'s screening length on BaTiO₃ is 2.1 and 3.4 times two measured ones. An electrode twice as thick moved two stacks' changes by 0.05 eV (14 and 10%). Faces of nearly the same energy can have very different barriers, and the search can miss a lower one. Between HfO₂, Hf₀.₅Zr₀.₅O₂ and ZrO₂ on one electrode, beyond the usual shift between those films, 30% of the barriers differed by over 0.25 eV (14% of their mean), and the worst by 2.5 eV, which can reverse the change on switching. So such a difference may come from the face that was found, and not from the film or electrode.", "numerical_checks": "The relaxation took 7 DFT points, and left a largest force of 0.017 eV/Å. A single point with spin ended with no moment over 0.05 µB. A finer k-mesh moves PBEsol's barriers by up to 0.025 eV (0.6% of its gap), and the voltage across the film from 0.024 to 0.045 V (by 88%).", "doubts": ["Some of these results are doubtful; see the notes after them."], "the_film's_bulk": {"lattice": "stress-free", "atoms_in_its_cell": 4, "that_cell's_r²SCAN+rVV10_edges_A": [3.101, 3.101, 4.968], "angles_deg": [90.0, 90.0, 120.0], "gaps_eV": {"r²SCAN+rVV10": 4.93, "PBEsol": 4.22, "LDA": 4.32, "RPBE": 4.34, "TASK": 6.01, "HSE06": 5.67}, "the_polar_phase's_r²SCAN+rVV10_polarisation_across_the_film_uC_per_cm2": 135.2, "its_PBEsol_optical_permittivity": 4.7}, "the_electrodes": {"crystal": "fcc Pt", "face": "Pt(111)", "r²SCAN+rVV10_bulk_a_b_c_A": [3.935, 3.935, 3.935], "principal_strains_to_fit_the_film_percent": [-3.5, -3.5], "atomic_planes": 5, "atoms_in_its_first_plane": {"Pt": 4}}, "on_switching": {"about": "The downward state is the upward one inverted. Each polarity has its own lowest interfaces, so these include any change in their bonding or registry, which a real electrode may not follow. The effective screening length is ε₀ times the barrier's change over the displacement field's, and is negative where that bonding outweighs the imperfect screening.", "either_electrode": {"electron_barrier_with_the_polarisation_pointing_away_less_towards_it_eV": {"r²SCAN+rVV10": -0.04, "PBEsol": -0.02, "LDA": 0.01, "RPBE": -0.03, "TASK": -0.06, "the_methods_agree_in_sign": "too close to tell", "PBEsol_on_a_finer_k-mesh": -0.04}, "r²SCAN+rVV10_effective_screening_length_A": -0.001}}, "polarised_upwards": {"outcome": "It stays polar, with 100% of the bulk's polarisation across its middle.", "between_the_outermost_cation_planes_A": 22.4, "barriers_at_the_bottom_and_top_eV": {"HSE06's edges on r²SCAN+rVV10's line-up": {"for_electrons": [3.57, 3.61], "for_holes": [2.11, 2.07]}, "r²SCAN+rVV10": {"for_electrons": [3.48, 3.51], "for_holes": [1.46, 1.42]}, "PBEsol": {"for_electrons": [2.96, 2.99], "for_holes": [1.26, 1.24]}, "LDA": {"for_electrons": [3.08, 3.07], "for_holes": [1.25, 1.25]}, "RPBE": {"for_electrons": [3.03, 3.06], "for_holes": [1.31, 1.29]}, "TASK": {"for_electrons": [4.37, 4.43], "for_holes": [1.64, 1.59]}, "PBEsol_on_a_finer_k-mesh": {"for_electrons": [2.97, 3.01], "for_holes": [1.26, 1.21]}}, "upward_field_in_the_film_MV_per_cm": {"r²SCAN+rVV10": 0.2, "PBEsol": 0.1, "LDA": 0.0, "RPBE": 0.1, "TASK": 0.2}, "r²SCAN+rVV10_in_the_middle": {"upward_polarisation_of_its_structure_at_no_field_uC_per_cm2": 135.0, "upward_displacement_field_uC_per_cm2": 135.1, "strain_across_the_film_percent": -0.1}, "r²SCAN+rVV10_cation_planes_from_the_bottom": {"height_A": [0.0, 2.49, 4.98, 7.46, 9.94, 12.42, 14.9, 17.38, 19.87, 22.4], "cations'_offset_above_their_layer's_anions_A": [0.51, 0.59, 0.59, 0.59, 0.59, 0.59, 0.59, 0.59, 0.59, 0.63], "that_offset_in_the_bulk_A": [0.59, 0.59, 0.59, 0.59, 0.59, 0.59, 0.59, 0.59, 0.59, 0.59], "states_at_the_Fermi_level_per_eV_and_cation": [0.0067, 0.0012, 0.00013, 1.4e-05, 4.9e-06, 1.7e-05, 8.8e-05, 0.00052, 0.0046, 0.0084], "cations'_mean_Bader_charge_e": [2.4, 2.4, 2.4, 2.4, 2.4, 2.4, 2.4, 2.4, 2.4, 2.35]}, "r²SCAN+rVV10_interfaces": {"bottom": {"outermost_cations_to_the_electrode's_first_plane_A": 2.64, "that_plane's_buckling_A": 0.35, "outermost_non-metals'_heights_beyond_those_cations_A": {"N": [0.5, 0.5, 0.53]}, "contacts_from_the_film_to_the_electrode": [{"pair": "N–Pt", "per_nm2": 12.0, "shortest_and_mean_A": [2.16, 2.16]}, {"pair": "Al–Pt", "per_nm2": 28.0, "shortest_and_mean_A": [2.79, 3.0]}], "Bader_charge_of_the_electrode's_nearer_half_e_per_nm2": 1.25, "outermost_non-metals'_mean_Bader_charges_e": {"N": -1.94}, "search": "PET-MAD relaxed 192 structures, and DFT tried 2. In J/m² over the chosen one they had 0.00, 0.04 in r²SCAN+rVV10, roughly, and 0.00, 0.05 on PET-MAD."}, "top": {"outermost_cations_to_the_electrode's_first_plane_A": 2.37, "that_plane's_buckling_A": 0.13, "outermost_non-metals'_heights_beyond_those_cations_A": {"N": [-0.65, -0.64, -0.6]}, "contacts_from_the_film_to_the_electrode": [{"pair": "Al–Pt", "per_nm2": 24.0, "shortest_and_mean_A": [2.49, 2.74]}], "Bader_charge_of_the_electrode's_nearer_half_e_per_nm2": -6.86, "outermost_non-metals'_mean_Bader_charges_e": {"N": -2.35}, "search": "PET-MAD relaxed 192 structures, and DFT tried 2. In J/m² over the chosen one they had 0.00, 0.01 in r²SCAN+rVV10, roughly, and 0.00, 0.01 on PET-MAD."}}, "r²SCAN+rVV10_structure": {"formula": "N30Al30Pt20", "cell_A": [[0.0, 5.371, 0.0], [-4.651, 2.685, 0.0], [-0.867, 2.453, 37.126]], "atoms_x_y_z_A": "Pt -1.74 6.04 -5.20; Pt -4.11 4.67 -5.12; Pt -1.73 3.38 -4.98; Pt -4.03 7.38 -4.98; Pt -2.89 5.34 -2.90; Pt -0.67 1.26 -2.57; Pt -0.48 3.92 -2.55; Pt -2.92 2.77 -2.55; N -1.29 0.89 -0.53; N -2.90 3.49 -0.50; N -4.50 6.27 -0.50; Al -2.90 5.34 -0.11; Al -4.45 2.65 0.05; Al -1.35 2.65 0.05; N -2.89 5.34 1.84; N -4.45 2.66 1.94; N -1.35 2.65 1.94; Al -2.90 3.56 2.49; Al -4.44 6.23 2.49; Al -1.36 0.86 2.50; N -1.35 0.86 4.39; N -2.90 3.56 4.39; N -4.44 6.23 4.39; Al -4.45 2.65 4.97; Al -1.35 2.65 4.97; Al -2.90 5.34 4.99; N -4.45 2.65 6.87; N -1.35 2.65 6.87; N -2.90 5.34 6.88; Al -1.35 0.87 7.46; Al -2.90 3.55 7.46; Al -4.45 6.24 7.46; N -1.35 0.86 9.35; N -2.90 3.55 9.35; N -4.45 6.23 9.35; Al -2.90 5.34 9.93; Al -4.45 2.65 9.94; Al -1.35 2.65 9.94; N -4.45 2.65 11.83; N -1.35 2.65 11.83; N -2.90 5.34 11.83; Al -1.35 0.86 12.42; Al -2.90 3.55 12.42; Al -4.45 6.23 12.42; N -1.35 0.86 14.31; N -2.90 3.55 14.31; N -4.45 6.23 14.31; Al -4.46 2.65 14.90; Al -1.35 2.65 14.90; Al -2.90 5.34 14.90; N -1.36 2.65 16.79; N -4.46 2.65 16.80; N -2.91 5.34 16.80; Al -1.36 0.87 17.38; Al -2.90 3.55 17.38; Al -4.46 6.23 17.38; N -1.36 0.87 19.28; N -2.90 3.55 19.28; N -4.46 6.23 19.28; Al -4.46 2.65 19.86; Al -2.91 5.34 19.86; Al -1.36 2.66 19.88; N -4.46 2.66 21.75; N -2.91 5.33 21.76; N -1.35 2.66 21.80; Al -1.36 0.86 22.37; Al -2.93 3.54 22.41; Al -4.43 6.25 22.41; Pt -3.42 7.15 24.68; Pt -3.43 4.46 24.77; Pt -1.09 3.14 24.79; Pt -1.11 5.82 24.81; Pt -2.61 3.04 27.18; Pt -0.28 4.38 27.21; Pt -2.63 5.72 27.27; Pt -0.30 1.70 27.27; Pt -3.78 2.46 29.57; Pt -1.45 3.80 29.61; Pt -1.45 1.11 29.71; Pt -3.78 5.14 29.71"}}, "notes_on_the_results": {"doubts": ["In this stack, the bottom electrode's planes 1 and 2, counted from the film, slid over the next by up to 0.8 Å, out of its crystal's stacking.", "In this stack, the top electrode's plane 2, counted from the film, slid over the next by 0.7 Å, out of its crystal's stacking."]}, "run_times": ["r²SCAN+rVV10 relaxation of the film's bulk crystal in VASP (4 atoms): 126 s on 32 vCPUs (AMD EPYC).", "r²SCAN+rVV10, PBEsol, LDA, RPBE, TASK band edges of the film's bulk crystal in VASP (4 atoms): 22 s on 32 vCPUs (AMD EPYC).", "HSE06 band edges of the film's bulk crystal in VASP (4 atoms): 49 s on 32 vCPUs (AMD EPYC).", "r²SCAN+rVV10 Berry phases and PBEsol optical permittivity of the film's bulk crystal in VASP (4 atoms): 206 s on 32 vCPUs (Intel Xeon).", "r²SCAN+rVV10 relaxation of an electrode's bulk crystal in VASP (4 atoms): 309 s on 16 vCPUs (AMD EPYC).", "search for an interface's structure with the learned potential PET-MAD, 2 runs (44 atoms): 285 to 323 s each on 32 vCPUs (AMD EPYC).", "first relaxation of a capacitor with the learned potential PET-MAD, 4 runs (56 to 80 atoms): 11 to 18 s each on 8 vCPUs (AMD EPYC, Intel Xeon).", "r²SCAN+rVV10 relaxation of a capacitor in VASP, with steps from PET-MAD, 4 runs (56 to 80 atoms): 505 to 1,783 s each on 32 vCPUs (AMD EPYC, Intel Xeon).", "r²SCAN+rVV10 single point of a capacitor in VASP, with Bader charges by critic2 (80 atoms): 466 s on 32 vCPUs (AMD EPYC).", "PBEsol, LDA, RPBE single points of a capacitor in VASP (80 atoms): 387 s on 32 vCPUs (AMD EPYC).", "PBEsol single point of a capacitor in VASP (80 atoms): 468 s on 32 vCPUs (AMD EPYC).", "r²SCAN+rVV10 single point of a capacitor with spin in VASP (80 atoms): 888 s on 32 vCPUs (AMD EPYC).", "TASK single point of a capacitor in VASP (80 atoms): 447 s on 32 vCPUs (AMD EPYC).", "r²SCAN+rVV10 band edges and Berry phase of a crystal that repeats the film's middle in VASP (4 atoms): 47 s on 32 vCPUs (AMD EPYC)."]}